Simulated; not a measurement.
{"formula": "Zn2Te3O8", "space_group": "C2/c", "property": "permittivity and refractive index", "units": {}, "notes": ["The starting structure is a measured one from the Crystallography Open Database, with 26 atoms in the primitive cell.", "A method without structure_from relaxed the crystal itself. Its time sums all of its runs on this crystal, with any search of magnetic orders. A method with structure_from starts from that ground state, whose runs its time leaves out, and so does one with relaxed_again_from, which then relaxes the crystal by its own method. Runs on elements and free atoms, which many crystals share, are mostly left out too. Machines differ, so like runs' times can differ severalfold. K-points are counted before symmetry."], "notes_on_several_methods": [{"methods": ["B3LYP", "HSE06", "HSE06+D3", "HSEsol", "PBE0", "r²SCAN0", "r²SCANh"], "note": "The force constants come from a coarser k-mesh than usual, and are corrected by the change that r²SCAN shows between the two."}, {"methods": ["B3LYP", "HSE06", "HSE06+D3", "HSEsol", "PBE0", "r²SCAN0", "r²SCANh"], "note": "Those differ slightly, which adds to the error of any difference between the runs, and can by itself fail a check."}], "caution": "Some of these results are doubtful; see the notes after them.", "calculated": {"the local density approximation": [{"method": "LDA", "program": "our DFT code", "structure_from": "LDA", "calculation": "the dielectric response", "qualified_as": {"refractive index": "of the electrons alone, at long wavelengths", "birefringence": "of the electrons alone, at long wavelengths; in size"}, "caution": "Some of these results are doubtful; see the notes after them.", "values": {"static permittivity": 17.5, "electronic permittivity": 4.66, "refractive index": 2.16, "birefringence": 0.263}, "details": {"static permittivity": "a mean over directions, with 21.1 along a, 11.7 across it in the plane of a and b, and 19.8 normal to that of the calculated C2/c cell", "electronic permittivity": "a mean over directions, with 4.73 along a, 4.19 across it in the plane of a and b, and 5.05 normal to that of the calculated C2/c cell", "refractive index": "a mean over directions, with 2.18 along a, 2.05 across it in the plane of a and b, and 2.25 normal to that of the calculated C2/c cell"}, "vCPU_hours": 0.26, "longest_run": "Our DFT code, LDA DFPT Γ-point phonons, permittivity and Born charges with their ground state (26 atoms, 30 k-points, 30-point k-mesh for the density and further k-points of its own for the field's response): 59 s on 16 vCPUs (AMD EPYC)"}], "GGAs": [{"method": "BLYP", "program": "our DFT code", "structure_from": "BLYP", "calculation": "the dielectric response", "qualified_as": {"refractive index": "of the electrons alone, at long wavelengths", "birefringence": "of the electrons alone, at long wavelengths; in size"}, "caution": "Some of these results are doubtful; see the notes after them.", "values": {"static permittivity": 13.6, "electronic permittivity": 3.76, "refractive index": 1.94, "birefringence": 0.335}, "details": {"static permittivity": "a mean over directions, with 21.3 along a, 6.63 across it in the plane of a and b, and 12.9 normal to that of the calculated C2/c cell", "electronic permittivity": "a mean over directions, with 4.19 along a, 3.26 across it in the plane of a and b, and 3.83 normal to that of the calculated C2/c cell", "refractive index": "a mean over directions, with 2.05 along a, 1.81 across it in the plane of a and b, and 1.96 normal to that of the calculated C2/c cell"}, "vCPU_hours": 0.26, "longest_run": "Our DFT code, BLYP DFPT Γ-point phonons, permittivity and Born charges with their ground state (26 atoms, 24 k-points, 24-point k-mesh for the density and further k-points of its own for the field's response): 58 s on 16 vCPUs (AMD EPYC)"}, {"method": "PBE", "program": "our DFT code", "structure_from": "PBE", "calculation": "the dielectric response", "qualified_as": {"refractive index": "of the electrons alone, at long wavelengths", "birefringence": "of the electrons alone, at long wavelengths; in size"}, "caution": "Some of these results are doubtful; see the notes after them.", "values": {"static permittivity": 19.2, "electronic permittivity": 4.31, "refractive index": 2.08, "birefringence": 0.296}, "details": {"static permittivity": "a mean over directions, with 26.3 along a, 9.59 across it in the plane of a and b, and 21.6 normal to that of the calculated C2/c cell", "electronic permittivity": "a mean over directions, with 4.48 along a, 3.83 across it in the plane of a and b, and 4.61 normal to that of the calculated C2/c cell", "refractive index": "a mean over directions, with 2.12 along a, 1.96 across it in the plane of a and b, and 2.15 normal to that of the calculated C2/c cell"}, "vCPU_hours": 1.4, "longest_run": "Our DFT code, PBE DFPT Γ-point phonons, permittivity and Born charges with their ground state (26 atoms, 24 k-points, 96-point k-mesh for the field's response in a reduced basis): 5.4 min on 16 vCPUs (AMD EPYC)"}, {"method": "PBEsol", "program": "our DFT code", "structure_from": "PBEsol", "calculation": "the dielectric response", "qualified_as": {"refractive index": "of the electrons alone, at long wavelengths", "birefringence": "of the electrons alone, at long wavelengths; in size"}, "caution": "Some of these results are doubtful; see the notes after them.", "values": {"static permittivity": 18.3, "electronic permittivity": 4.55, "refractive index": 2.13, "birefringence": 0.279}, "details": {"static permittivity": "a mean over directions, with 22.8 along a, 11.4 across it in the plane of a and b, and 20.6 normal to that of the calculated C2/c cell", "electronic permittivity": "a mean over directions, with 4.66 along a, 4.07 across it in the plane of a and b, and 4.93 normal to that of the calculated C2/c cell", "refractive index": "a mean over directions, with 2.16 along a, 2.02 across it in the plane of a and b, and 2.22 normal to that of the calculated C2/c cell"}, "vCPU_hours": 0.26, "longest_run": "Our DFT code, PBEsol DFPT Γ-point phonons, permittivity and Born charges with their ground state (26 atoms, 24 k-points, 24-point k-mesh for the density and further k-points of its own for the field's response): 59 s on 16 vCPUs (AMD EPYC)"}, {"method": "revPBE", "program": "our DFT code", "structure_from": "revPBE", "calculation": "the dielectric response", "qualified_as": {"refractive index": "of the electrons alone, at long wavelengths", "birefringence": "of the electrons alone, at long wavelengths; in size"}, "caution": "Some of these results are doubtful; see the notes after them.", "values": {"static permittivity": 13.4, "electronic permittivity": 3.7, "refractive index": 1.92, "birefringence": 0.344}, "details": {"static permittivity": "a mean over directions, with 21.2 along a, 6.56 across it in the plane of a and b, and 12.6 normal to that of the calculated C2/c cell", "electronic permittivity": "a mean over directions, with 4.12 along a, 3.2 across it in the plane of a and b, and 3.77 normal to that of the calculated C2/c cell", "refractive index": "a mean over directions, with 2.03 along a, 1.79 across it in the plane of a and b, and 1.94 normal to that of the calculated C2/c cell"}, "vCPU_hours": 0.73, "longest_run": "Our DFT code, revPBE DFPT Γ-point phonons, permittivity and Born charges with their ground state (26 atoms, 24 k-points, 24-point k-mesh for the density and further k-points of its own for the field's response): 2.8 min on 16 vCPUs (Intel Xeon)"}, {"method": "RPBE", "program": "our DFT code", "structure_from": "RPBE", "calculation": "the dielectric response", "qualified_as": {"refractive index": "of the electrons alone, at long wavelengths", "birefringence": "of the electrons alone, at long wavelengths; in size"}, "caution": "Some of these results are doubtful; see the notes after them.", "values": {"static permittivity": 12.1, "electronic permittivity": 3.49, "refractive index": 1.87, "birefringence": 0.35}, "details": {"static permittivity": "a mean over directions, with 20.2 along a, 6.03 across it in the plane of a and b, and 10 normal to that of the calculated C2/c cell", "electronic permittivity": "a mean over directions, with 3.97 along a, 3.01 across it in the plane of a and b, and 3.49 normal to that of the calculated C2/c cell", "refractive index": "a mean over directions, with 1.99 along a, 1.73 across it in the plane of a and b, and 1.87 normal to that of the calculated C2/c cell"}, "vCPU_hours": 0.34, "longest_run": "Our DFT code, RPBE DFPT Γ-point phonons, permittivity and Born charges with their ground state (26 atoms, 24 k-points, 24-point k-mesh for the density and further k-points of its own for the field's response): 77 s on 16 vCPUs (Intel Xeon)"}], "GGAs with dispersion forces": [{"method": "PBE+D3", "program": "our DFT code", "structure_from": "PBE+D3", "calculation": "the dielectric response", "qualified_as": {"refractive index": "of the electrons alone, at long wavelengths", "birefringence": "of the electrons alone, at long wavelengths; in size"}, "caution": "Some of these results are doubtful; see the notes after them.", "values": {"static permittivity": 18.7, "electronic permittivity": 4.5, "refractive index": 2.12, "birefringence": 0.286}, "details": {"static permittivity": "a mean over directions, with 23.9 along a, 11.1 across it in the plane of a and b, and 21.1 normal to that of the calculated C2/c cell", "electronic permittivity": "a mean over directions, with 4.62 along a, 4.02 across it in the plane of a and b, and 4.87 normal to that of the calculated C2/c cell", "refractive index": "a mean over directions, with 2.15 along a, 2.01 across it in the plane of a and b, and 2.21 normal to that of the calculated C2/c cell"}, "vCPU_hours": 2.6, "longest_run": "Our DFT code, PBE+D3 DFPT Γ-point phonons, permittivity and Born charges with their ground state (26 atoms, 24 k-points, 96-point k-mesh for the field's response in a reduced basis): 9.7 min on 16 vCPUs (Intel Xeon)"}, {"method": "revPBE+D3", "program": "our DFT code", "structure_from": "revPBE+D3", "calculation": "the dielectric response", "qualified_as": {"refractive index": "of the electrons alone, at long wavelengths", "birefringence": "of the electrons alone, at long wavelengths; in size"}, "caution": "Some of these results are doubtful; see the notes after them.", "values": {"static permittivity": 18.9, "electronic permittivity": 4.5, "refractive index": 2.12, "birefringence": 0.288}, "details": {"static permittivity": "a mean over directions, with 24 along a, 11.3 across it in the plane of a and b, and 21.3 normal to that of the calculated C2/c cell", "electronic permittivity": "a mean over directions, with 4.61 along a, 4.02 across it in the plane of a and b, and 4.88 normal to that of the calculated C2/c cell", "refractive index": "a mean over directions, with 2.15 along a, 2 across it in the plane of a and b, and 2.21 normal to that of the calculated C2/c cell"}, "vCPU_hours": 0.16, "longest_run": "Our DFT code, revPBE+D3 DFPT Γ-point phonons, permittivity and Born charges with their ground state (26 atoms, 24 k-points, 24-point k-mesh for the density and further k-points of its own for the field's response): 35 s on 16 vCPUs (AMD EPYC)"}], "meta-GGAs": [{"method": "r²SCAN", "program": "VASP 6.6.1", "structure_from": "r²SCAN", "calculation": "the dielectric response", "qualified_as": {"refractive index": "of the electrons alone, at long wavelengths", "birefringence": "of the electrons alone, at long wavelengths; in size"}, "notes": ["VASP calculated the response to a field from finite fields, and the vibrations at Γ from displacements in r²SCAN, for the crystal as our DFT code relaxed it."], "values": {"static permittivity": 17.0, "electronic permittivity": 4.04, "refractive index": 2.01, "birefringence": 0.252}, "details": {"static permittivity": "a mean over directions, with 22.8 along a, 9.58 across it in the plane of a and b, and 18.8 normal to that of the calculated C2/c cell", "electronic permittivity": "a mean over directions, with 4.15 along a, 3.64 across it in the plane of a and b, and 4.32 normal to that of the calculated C2/c cell", "refractive index": "a mean over directions, with 2.04 along a, 1.91 across it in the plane of a and b, and 2.08 normal to that of the calculated C2/c cell"}}, {"method": "r²SCAN", "program": "our DFT code", "structure_from": "r²SCAN", "calculation": "the dielectric response", "qualified_as": {"refractive index": "of the electrons alone, at long wavelengths", "birefringence": "of the electrons alone, at long wavelengths; in size"}, "values": {"static permittivity": 17.0, "electronic permittivity": 4.06, "refractive index": 2.02, "birefringence": 0.251}, "details": {"static permittivity": "a mean over directions, with 22.5 along a, 9.7 across it in the plane of a and b, and 18.8 normal to that of the calculated C2/c cell", "electronic permittivity": "a mean over directions, with 4.18 along a, 3.66 across it in the plane of a and b, and 4.35 normal to that of the calculated C2/c cell", "refractive index": "a mean over directions, with 2.04 along a, 1.91 across it in the plane of a and b, and 2.09 normal to that of the calculated C2/c cell"}, "vCPU_hours": 0.35, "longest_run": "Our DFT code, r²SCAN DFPT Γ-point phonons, permittivity and Born charges with their ground state (26 atoms, 24 k-points, further k-points of its own for the field's response): 78 s on 16 vCPUs (Intel Xeon)"}, {"method": "r²SCAN", "program": "our DFT code", "structure_from": "r²SCAN+rVV10", "calculation": "the dielectric response", "qualified_as": {"refractive index": "of the electrons alone, at long wavelengths", "birefringence": "of the electrons alone, at long wavelengths; in size"}, "values": {"electronic permittivity": 4.15, "refractive index": 2.04, "birefringence": 0.247}, "details": {"electronic permittivity": "a mean over directions, with 4.24 along a, 3.75 across it in the plane of a and b, and 4.47 normal to that of the calculated C2/c cell", "refractive index": "a mean over directions, with 2.06 along a, 1.94 across it in the plane of a and b, and 2.11 normal to that of the calculated C2/c cell"}, "vCPU_hours": 0.91, "longest_run": "Our DFT code, r²SCAN+rVV10 finite-difference Γ-point phonons with their ground state (26 atoms, 24 k-points): 3.0 min on 16 vCPUs (AMD EPYC)", "time_is_shared_with": ["r²SCAN+rVV10"]}, {"method": "r²SCAN", "program": "our DFT code", "structure_from": "r²SCAN+D4", "calculation": "the dielectric response", "qualified_as": {"refractive index": "of the electrons alone, at long wavelengths", "birefringence": "of the electrons alone, at long wavelengths; in size"}, "values": {"electronic permittivity": 4.12, "refractive index": 2.03, "birefringence": 0.248}, "details": {"electronic permittivity": "a mean over directions, with 4.22 along a, 3.72 across it in the plane of a and b, and 4.43 normal to that of the calculated C2/c cell", "refractive index": "a mean over directions, with 2.05 along a, 1.93 across it in the plane of a and b, and 2.1 normal to that of the calculated C2/c cell"}, "vCPU_hours": 1.7, "longest_run": "Our DFT code, r²SCAN+D4 finite-difference Γ-point phonons with their ground state (26 atoms, 24 k-points): 6.2 min on 16 vCPUs (Intel Xeon)", "time_is_shared_with": ["r²SCAN+D4"]}, {"method": "r²SCAN+D3", "program": "our DFT code", "structure_from": "r²SCAN+D3", "calculation": "the dielectric response", "qualified_as": {"refractive index": "of the electrons alone, at long wavelengths", "birefringence": "of the electrons alone, at long wavelengths; in size"}, "caution": "Some of these results are doubtful; see the notes after them.", "values": {"static permittivity": 16.8, "electronic permittivity": 4.13, "refractive index": 2.03, "birefringence": 0.247}, "details": {"static permittivity": "a mean over directions, with 21.7 along a, 10.2 across it in the plane of a and b, and 18.6 normal to that of the calculated C2/c cell", "electronic permittivity": "a mean over directions, with 4.23 along a, 3.73 across it in the plane of a and b, and 4.44 normal to that of the calculated C2/c cell", "refractive index": "a mean over directions, with 2.06 along a, 1.93 across it in the plane of a and b, and 2.11 normal to that of the calculated C2/c cell"}, "vCPU_hours": 0.61, "longest_run": "Our DFT code, r²SCAN+D3 DFPT Γ-point phonons, permittivity and Born charges with their ground state (26 atoms, 24 k-points, 24-point k-mesh for the density and further k-points of its own for the field's response): 2.3 min on 16 vCPUs (Intel Xeon)"}, {"method": "r²SCAN+D4", "program": "our DFT code", "structure_from": "r²SCAN+D4", "calculation": "the dielectric response", "values": {"static permittivity": 16.8}, "details": {"static permittivity": "a mean over directions, with 21.8 along a, 10.1 across it in the plane of a and b, and 18.6 normal to that of the calculated C2/c cell"}, "vCPU_hours": 1.7, "longest_run": "Our DFT code, r²SCAN+D4 finite-difference Γ-point phonons with their ground state (26 atoms, 24 k-points): 6.2 min on 16 vCPUs (Intel Xeon)", "time_is_shared_with": ["r²SCAN"]}, {"method": "r²SCAN+rVV10", "program": "our DFT code", "structure_from": "r²SCAN+rVV10", "calculation": "the dielectric response", "values": {"static permittivity": 17.0}, "details": {"static permittivity": "a mean over directions, with 21.8 along a, 10.4 across it in the plane of a and b, and 18.7 normal to that of the calculated C2/c cell"}, "vCPU_hours": 0.91, "longest_run": "Our DFT code, r²SCAN+rVV10 finite-difference Γ-point phonons with their ground state (26 atoms, 24 k-points): 3.0 min on 16 vCPUs (AMD EPYC)", "time_is_shared_with": ["r²SCAN"]}], "hybrid functionals": [{"method": "B3LYP", "program": "our DFT code", "structure_from": "B3LYP", "calculation": "the dielectric response", "qualified_as": {"refractive index": "of the electrons alone, at long wavelengths", "birefringence": "of the electrons alone, at long wavelengths; in size"}, "caution": "Some of these results are doubtful; see the notes after them.", "values": {"static permittivity": 12.5, "electronic permittivity": 3.48, "refractive index": 1.87, "birefringence": 0.256}, "details": {"static permittivity": "a mean over directions, with 17.9 along a, 6.51 across it in the plane of a and b, and 13 normal to that of the calculated C2/c cell", "electronic permittivity": "a mean over directions, with 3.75 along a, 3.1 across it in the plane of a and b, and 3.59 normal to that of the calculated C2/c cell", "refractive index": "a mean over directions, with 1.94 along a, 1.76 across it in the plane of a and b, and 1.89 normal to that of the calculated C2/c cell"}, "vCPU_hours": 40, "longest_run": "Our DFT code, B3LYP DFPT Γ-point phonons with their ground state (26 atoms, 12 k-points): 69 min on 32 vCPUs (AMD EPYC)"}, {"method": "HSE06", "program": "our DFT code", "structure_from": "HSE06", "calculation": "the dielectric response", "qualified_as": {"refractive index": "of the electrons alone, at long wavelengths", "birefringence": "of the electrons alone, at long wavelengths; in size"}, "caution": "Some of these results are doubtful; see the notes after them.", "values": {"static permittivity": 15.7, "electronic permittivity": 3.71, "refractive index": 1.93, "birefringence": 0.235}, "details": {"static permittivity": "a mean over directions, with 21.9 along a, 8.32 across it in the plane of a and b, and 17 normal to that of the calculated C2/c cell", "electronic permittivity": "a mean over directions, with 3.84 along a, 3.36 across it in the plane of a and b, and 3.92 normal to that of the calculated C2/c cell", "refractive index": "a mean over directions, with 1.96 along a, 1.83 across it in the plane of a and b, and 1.98 normal to that of the calculated C2/c cell"}, "vCPU_hours": 8.6, "longest_run": "Our DFT code, HSE06 DFPT Γ-point phonons with their ground state (26 atoms, 15 k-points): 10 min on 32 vCPUs (Intel Xeon)"}, {"method": "HSE06+D3", "program": "our DFT code", "structure_from": "HSE06+D3", "calculation": "the dielectric response", "qualified_as": {"refractive index": "of the electrons alone, at long wavelengths", "birefringence": "of the electrons alone, at long wavelengths; in size"}, "caution": "Some of these results are doubtful; see the notes after them.", "values": {"static permittivity": 15.8, "electronic permittivity": 3.88, "refractive index": 1.97, "birefringence": 0.229}, "details": {"static permittivity": "a mean over directions, with 20.5 along a, 9.71 across it in the plane of a and b, and 17.1 normal to that of the calculated C2/c cell", "electronic permittivity": "a mean over directions, with 3.97 along a, 3.52 across it in the plane of a and b, and 4.15 normal to that of the calculated C2/c cell", "refractive index": "a mean over directions, with 1.99 along a, 1.88 across it in the plane of a and b, and 2.04 normal to that of the calculated C2/c cell"}, "vCPU_hours": 11, "longest_run": "Our DFT code, HSE06 DFPT permittivity and Born charges with their ground state (26 atoms, 9 k-points): 17 min on 16 vCPUs (AMD EPYC)"}, {"method": "HSEsol", "program": "our DFT code", "structure_from": "HSEsol", "calculation": "the dielectric response", "qualified_as": {"refractive index": "of the electrons alone, at long wavelengths", "birefringence": "of the electrons alone, at long wavelengths; in size"}, "caution": "Some of these results are doubtful; see the notes after them.", "values": {"static permittivity": 15.8, "electronic permittivity": 3.86, "refractive index": 1.97, "birefringence": 0.227}, "details": {"static permittivity": "a mean over directions, with 20.7 along a, 9.52 across it in the plane of a and b, and 17.1 normal to that of the calculated C2/c cell", "electronic permittivity": "a mean over directions, with 3.96 along a, 3.51 across it in the plane of a and b, and 4.12 normal to that of the calculated C2/c cell", "refractive index": "a mean over directions, with 1.99 along a, 1.87 across it in the plane of a and b, and 2.03 normal to that of the calculated C2/c cell"}, "vCPU_hours": 64, "longest_run": "Our DFT code, HSEsol DFPT Γ-point phonons with their ground state (26 atoms, 15 k-points): 1.9 h on 32 vCPUs (Intel Xeon)"}, {"method": "PBE0", "program": "our DFT code", "structure_from": "PBE0", "calculation": "the dielectric response", "qualified_as": {"refractive index": "of the electrons alone, at long wavelengths", "birefringence": "of the electrons alone, at long wavelengths; in size"}, "caution": "Some of these results are doubtful; see the notes after them.", "values": {"static permittivity": 15.8, "electronic permittivity": 3.7, "refractive index": 1.92, "birefringence": 0.232}, "details": {"static permittivity": "a mean over directions, with 22 along a, 8.36 across it in the plane of a and b, and 17 normal to that of the calculated C2/c cell", "electronic permittivity": "a mean over directions, with 3.83 along a, 3.35 across it in the plane of a and b, and 3.91 normal to that of the calculated C2/c cell", "refractive index": "a mean over directions, with 1.96 along a, 1.83 across it in the plane of a and b, and 1.98 normal to that of the calculated C2/c cell"}, "vCPU_hours": 57, "longest_run": "Our DFT code, PBE0 DFPT Γ-point phonons with their ground state (26 atoms, 15 k-points): 1.7 h on 32 vCPUs (Intel Xeon)"}, {"method": "r²SCAN0", "program": "our DFT code", "structure_from": "r²SCAN0", "calculation": "the dielectric response", "qualified_as": {"refractive index": "of the electrons alone, at long wavelengths", "birefringence": "of the electrons alone, at long wavelengths; in size"}, "caution": "Some of these results are doubtful; see the notes after them.", "values": {"static permittivity": 15.3, "electronic permittivity": 3.63, "refractive index": 1.91, "birefringence": 0.213}, "details": {"static permittivity": "a mean over directions, with 20.8 along a, 8.74 across it in the plane of a and b, and 16.5 normal to that of the calculated C2/c cell", "electronic permittivity": "a mean over directions, with 3.73 along a, 3.32 across it in the plane of a and b, and 3.85 normal to that of the calculated C2/c cell", "refractive index": "a mean over directions, with 1.93 along a, 1.82 across it in the plane of a and b, and 1.96 normal to that of the calculated C2/c cell"}, "vCPU_hours": 21, "longest_run": "Our DFT code, r²SCAN0 DFPT Γ-point phonons with their ground state (26 atoms, 15 k-points): 35 min on 32 vCPUs (AMD EPYC)"}, {"method": "r²SCANh", "program": "our DFT code", "structure_from": "r²SCANh", "calculation": "the dielectric response", "qualified_as": {"refractive index": "of the electrons alone, at long wavelengths", "birefringence": "of the electrons alone, at long wavelengths; in size"}, "caution": "Some of these results are doubtful; see the notes after them.", "values": {"static permittivity": 16.3, "electronic permittivity": 3.86, "refractive index": 1.96, "birefringence": 0.231}, "details": {"static permittivity": "a mean over directions, with 21.7 along a, 9.33 across it in the plane of a and b, and 17.7 normal to that of the calculated C2/c cell", "electronic permittivity": "a mean over directions, with 3.96 along a, 3.5 across it in the plane of a and b, and 4.11 normal to that of the calculated C2/c cell", "refractive index": "a mean over directions, with 1.99 along a, 1.87 across it in the plane of a and b, and 2.03 normal to that of the calculated C2/c cell"}, "vCPU_hours": 40, "longest_run": "Our DFT code, r²SCANh DFPT Γ-point phonons with their ground state (26 atoms, 15 k-points): 70 min on 32 vCPUs (Intel Xeon)"}]}, "notes_on_the_results": {"notes_on_several_methods": [{"methods": ["LDA", "PBE", "PBEsol", "PBE+D3", "revPBE+D3", "r²SCAN in our DFT code, on the structure from r²SCAN", "r²SCAN+D3"], "note": "The k-mesh may be coarse for the vibrations. It wasn't refined further, since a small error in their forces would change the static permittivity by under 4%."}, {"methods": ["BLYP", "revPBE", "RPBE", "B3LYP"], "note": "Its relaxation moved far from the starting structure, so its bonding may differ from the real crystal's."}, {"methods": ["B3LYP", "HSE06", "HSE06+D3", "HSEsol", "PBE0", "r²SCAN0", "r²SCANh"], "note": "The field's k-mesh was a little too coarse. So the response is corrected by two thirds of the change that r²SCAN shows from that mesh to a converged one, since HSE06's electronic permittivity changed by about that share in our tests."}]}}